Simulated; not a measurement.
{"material": "KRh2As2", "space_group": "I4/mmm (139)", "method": "Plane-wave PAW DFT in our DFT code, on a perfect, fully ordered crystal, which may really be disordered, or stable only at another pressure or temperature. The main method, r²SCAN, relaxed it at 0 K within its space group, and searched its primitive cell for a lower electronic or magnetic state. Its Fermi surface is in r²SCAN, PBEsol, LAK (the meta-GGA of Lebeda, Aschebrock and Kümmel), HSE06 and r²SCAN with spin–orbit coupling, all from that structure and any moments, with no further search. Spin–orbit coupling is left out unless it's named. The interpolated bands were cut into sheets at a row of energies, for a thermal mean at 295 K, and Chambers's formula was summed over the electrons' semiclassical orbits on them, without magnetic breakdown. Except in any section on phonons, the scattering isn't calculated. Every state is assumed to have either the same mean free path λ or the same relaxation time, whose size then cancels from the weak-field Hall coefficient.", "definitions": "The Hall tensor R is that of E = (R B) × J, and is negative for electrons. Its mean is a third of its trace. The Hall density is 1/|eR|, from that mean, and counts the carriers only for a single round pocket. ρλ is the resistivity times an equal path, and its mean is that of the mean conductivity. The Hall mobility is the size of the mean R over the mean resistivity, so in an anisotropic metal it mixes directions. It's left out where the anisotropy is extreme, or puts it above the mobility for every choice of axes. The ballistic conductance is per area of the named plane. x lies along a, y in the plane of a and b, and z at right angles to both.", "tests": "Our tests, as shares of a Hall tensor's largest component (or of 0.5e-10 m³/C, if that is more), for assumed scattering: in the main method, finer meshes and sheets moved about 4,000 metals' tensors at 0 K by a median 0.3%, about one in 100 by over 10%, and the worst by 56%. Our own sum over the triangles stands in for the orbits where the usual sheets failed, where ρλ differs over tenfold between directions, or where the tensors at 0 and 295 K lie very far apart. In PBEsol, VASP with BoltzTraP2 repeated 131 cells of up to 8 atoms within a median 2.5% for equal paths and 5% for equal times, though a tenth were over about 20% off, and the worst 73%. The finer settings moved the mean transverse magnetoresistance at 100 T nm by a median 0.3% of itself and up to 20%, where it's over 0.001%. HSE06's k-mesh is twice as coarse as the others', and neither it nor the phonons' meshes were tested.", "lab_check": "Our Hall coefficients missed their lab check, which was fixed beforehand for equal paths. In 15 nonmagnetic compounds at room temperature, two of them silicides and none an aluminide, the main method's differed from the measured ones by a median 59%, with one sign wrong, and 5 of 14 elements' signs were wrong too. For equal times the compounds' differed by 57%, with no sign wrong. With the phonons' own scattering they differed by 39%, with no sign wrong, in the 14 that gave a value. Most of the measurements are of films or were read off figures, and three doubtful ones were left out. Other studies of three of our worst misses, which we looked for only afterwards, differ from those used by up to tenfold and lie nearer to ours, so these figures may overstate our errors up to twofold.", "series": ["Crystals in I4/mmm with 2 As, 2 Rh and 1 X in the primitive cell: Hall coefficients"], "doubts": ["Some of these results are doubtful; see the notes after them."], "with_the_phonons'_scattering": "Its phonons weren't calculated, so its stability is unchecked too.", "Hall_coefficient_at_295_K_for_assumed_scattering_1e-10_m3_C": {"r²SCAN": {"equal_mean_free_paths": {"field along a": -7.32, "field along c": -8.15, "mean": -7.6}, "equal_relaxation_times": {"field along a": -1.99, "field along c": -5.63, "mean": -3.2}}, "PBEsol": {"equal_mean_free_paths": {"field along a": -6.79, "field along c": -8.14, "mean": -7.24}, "equal_relaxation_times": {"field along a": -2.52, "field along c": -5.66, "mean": -3.56}}, "LAK": {"equal_mean_free_paths": {"field along a": -7.33, "field along c": -8.17, "mean": -7.61}, "equal_relaxation_times": {"field along a": -1.71, "field along c": -5.79, "mean": -3.07}}, "HSE06": {"equal_mean_free_paths": {"field along a": -7.73, "field along c": -8.2, "mean": -7.88}, "equal_relaxation_times": {"field along a": -1.68, "field along c": -6.02, "mean": -3.12}}, "r²SCAN with spin–orbit coupling": {"equal_mean_free_paths": {"field along a": -6.81, "field along c": -8.08, "mean": -7.23}, "equal_relaxation_times": {"field along a": -0.416, "field along c": -5.71, "mean": -2.18}}}, "its_mean_for_equal_paths": {"sign": "All 5 methods with a value have it negative, though they share that assumption.", "range_across_methods_1e-10_m3_C": 0.65, "as_percent_of_their_mean_size": 8.7}, "from_that_mean": {"r²SCAN": {"sign": "as of electrons", "Hall_density_1e22_per_cm3": 0.822, "Hall_density_per_atom": 0.177, "Hall_mobility_for_each_nm_of_path_cm2_V_s": 3.05}, "PBEsol": {"sign": "as of electrons", "Hall_density_1e22_per_cm3": 0.862, "Hall_density_per_atom": 0.185, "Hall_mobility_for_each_nm_of_path_cm2_V_s": 2.98}, "LAK": {"sign": "as of electrons", "Hall_density_1e22_per_cm3": 0.82, "Hall_density_per_atom": 0.176, "Hall_mobility_for_each_nm_of_path_cm2_V_s": 3.04}, "HSE06": {"sign": "as of electrons", "Hall_density_1e22_per_cm3": 0.792, "Hall_density_per_atom": 0.17, "Hall_mobility_for_each_nm_of_path_cm2_V_s": 2.98}, "r²SCAN with spin–orbit coupling": {"sign": "as of electrons", "Hall_density_1e22_per_cm3": 0.863, "Hall_density_per_atom": 0.185, "Hall_mobility_for_each_nm_of_path_cm2_V_s": 2.89}}, "by_band_in_r²SCAN_for_equal_paths": {"about": "The bands near the Fermi level, upwards in energy, but for those with next to no part. Two that a screw axis sticks together on a face of the zone count as one.", "bands": [{"percent_of_the_conductivity": 58.5, "part_of_the_mean_Hall_coefficient_1e-10_m3_C": -3.73}, {"percent_of_the_conductivity": 41.5, "part_of_the_mean_Hall_coefficient_1e-10_m3_C": -3.87}]}, "magnetoresistance": {"about": "The rise of the resistivity in a field, in % and to no finer than 0.001, for equal paths. It depends only on the field times the path. A mean is over fields and currents along x, y and z. These values have no lab check.", "transverse_mean": {"r²SCAN": {"100 T nm": 1.6, "1000 T nm": 45.0}, "PBEsol": {"100 T nm": 1.3, "1000 T nm": 45.0}, "LAK": {"100 T nm": 1.5, "1000 T nm": 45.0}, "HSE06": {"100 T nm": 0.99, "1000 T nm": 38.0}, "r²SCAN with spin–orbit coupling": {"100 T nm": 0.95, "1000 T nm": 41.0}}, "longitudinal_mean": {"r²SCAN": {"100 T nm": 0.26, "1000 T nm": 8.7}, "PBEsol": {"100 T nm": 0.21, "1000 T nm": 6.9}, "LAK": {"100 T nm": 0.26, "1000 T nm": 8.8}, "HSE06": {"100 T nm": 0.18, "1000 T nm": 8.0}, "r²SCAN with spin–orbit coupling": {"100 T nm": 0.21, "1000 T nm": 9.0}}, "in_r²SCAN_at_100_T_nm": {"field along x": {"current along x": 0.057, "current along y": 0.14, "current along z": 4.2}, "field along y": {"current along x": 0.14, "current along y": 0.057, "current along z": 4.2}, "field along z": {"current along x": 0.33, "current along y": 0.33, "current along z": 0.65}}}, "Fermi_surface": {"r²SCAN": {"rho_lambda_1e-16_ohm_m2": {"along a": 17.6, "along c": 147.0, "mean": 24.9}, "mean_speed_1e5_m_s": 5.86, "ballistic_conductance_1e15_S_m2": {"(001)": 0.1, "(100)": 0.374, "(110)": 0.362, "(101)": 0.36, "(111)": 0.356}}, "PBEsol": {"rho_lambda_1e-16_ohm_m2": {"along a": 17.6, "along c": 104.0, "mean": 24.3}, "mean_speed_1e5_m_s": 5.57, "ballistic_conductance_1e15_S_m2": {"(001)": 0.12, "(100)": 0.378, "(110)": 0.364, "(101)": 0.365, "(111)": 0.358}}, "LAK": {"rho_lambda_1e-16_ohm_m2": {"along a": 17.6, "along c": 150.0, "mean": 25.0}, "mean_speed_1e5_m_s": 5.91, "ballistic_conductance_1e15_S_m2": {"(001)": 0.1, "(100)": 0.374, "(110)": 0.361, "(101)": 0.36, "(111)": 0.354}}, "HSE06": {"rho_lambda_1e-16_ohm_m2": {"along a": 18.9, "along c": 128.0, "mean": 26.5}, "mean_speed_1e5_m_s": 7.02, "ballistic_conductance_1e15_S_m2": {"(001)": 0.108, "(100)": 0.353, "(110)": 0.332, "(101)": 0.34, "(111)": 0.327}}, "r²SCAN with spin–orbit coupling": {"rho_lambda_1e-16_ohm_m2": {"along a": 17.6, "along c": 162.0, "mean": 25.1}, "mean_speed_1e5_m_s": 5.8, "ballistic_conductance_1e15_S_m2": {"(001)": 0.0995, "(100)": 0.374, "(110)": 0.362, "(101)": 0.36, "(111)": 0.355}}}, "at_0_K": {"Hall_coefficient_1e-10_m3_C": {"r²SCAN": {"equal_mean_free_paths": {"field along a": -7.37, "field along c": -8.13, "mean": -7.62}, "equal_relaxation_times": {"field along a": -2.03, "field along c": -5.65, "mean": -3.24}}}, "largest_change_of_a_component_with_finer_meshes_and_sheets_in_r²SCAN": {"equal_mean_free_paths": {"1e-10_m3_C": 0.039, "percent_of_the_largest_component": 0.5}, "equal_relaxation_times": {"1e-10_m3_C": 0.012, "percent_of_the_largest_component": 0.2}}}, "copper_calculated_likewise": {"Hall_coefficient_at_295_K_1e-10_m3_C": {"with_the_phonons'_scattering": {"r²SCAN": -0.399, "PBEsol": -0.389, "RPBE": -0.477}, "equal_mean_free_paths": {"r²SCAN": -0.357, "PBEsol": -0.358, "LAK": -0.35, "HSE06": -0.375}, "equal_relaxation_times": {"r²SCAN": -0.452, "PBEsol": -0.453, "LAK": -0.444, "HSE06": -0.472}}, "transverse_magnetoresistance_at_100_T_nm_percent": {"r²SCAN": 0.027, "PBEsol": 0.027, "LAK": 0.027, "HSE06": 0.028}}, "structure_in_r²SCAN": {"conventional_cell": {"lengths_A": [3.9997, 3.9997, 13.4296], "angles_deg": [90.0, 90.0, 90.0]}, "primitive_vectors_A": [[-1.9999, 1.9999, 6.7148], [1.9999, -1.9999, 6.7148], [1.9999, 1.9999, -6.7148]], "fractional_sites": [["K", 0.0, 0.0, 0.0], ["Rh", 0.75, 0.25, 0.5], ["Rh", 0.25, 0.75, 0.5], ["As", 0.3522, 0.3522, 0.0], ["As", 0.6478, 0.6478, 0.0]]}, "notes_on_the_results": {"doubts": ["In HSE06 the program warned of a possible lower state, with a gap or unpaired spins, though true metals can get that warning too. None was searched for.", "In r²SCAN its ρλ differs 8.4-fold between directions, so a polycrystal's Hall coefficient can lie far from this mean."]}, "run_times": ["r²SCAN relaxation of the crystal, with a search for lower electronic states, in our DFT code (5 atoms): 1,125 s on 32 vCPUs (Intel Xeon).", "r²SCAN Fermi sheets at 295 K, with their orbits in a magnetic field, in our DFT code (5 atoms): 147 s on 16 vCPUs (Intel Xeon).", "r²SCAN Fermi sheets at 0 K, with their orbits in a magnetic field, in our DFT code, 2 runs (5 atoms): 48 to 157 s each on 16 vCPUs (AMD EPYC 9755, Intel Xeon).", "PBEsol Fermi sheets at 295 K, with their orbits in a magnetic field, in our DFT code (5 atoms): 71 s on 16 vCPUs (AMD EPYC).", "LAK Fermi sheets at 295 K, with their orbits in a magnetic field, in our DFT code (5 atoms): 59 s on 16 vCPUs (AMD EPYC).", "HSE06 Fermi sheets at 295 K, with their orbits in a magnetic field, in our DFT code (5 atoms): 101 s on 16 vCPUs (AMD EPYC).", "r²SCAN with spin–orbit coupling Fermi sheets at 295 K, with their orbits in a magnetic field, in our DFT code (5 atoms): 64 s on 16 vCPUs (AMD EPYC)."]}